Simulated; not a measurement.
{"formula": "SrCu(SO4)2", "space_group": "P-1", "property": "orbital make-up of the electronic states", "method": {"name": "r²SCAN+U (U = 3 eV on Cu), with Löwdin's projections of the states", "program": "our DFT code", "known_error": "In our tests on eleven compounds of Cr to Ni, VASP's U, which acts on other orbitals than our DFT code's, gave the d states 1 to 9 points more of the valence edge, in one made the lowest empty state another band's, and moved the d states' centre up by up to 0.4 eV and the anion's p down by up to 0.6 in the five where those were compared, while another choice of orbitals often changes a share by 10 to 60% of itself."}, "notes": ["Our DFT code projects the states on free atoms' orbitals, made orthogonal by Löwdin's method, and our own script averages over energy, so counts and shares are approximate.", "A shell's centre is the mean energy of the middle 80% of its filled states, over all its element's atoms, and its marks are the means around their 10% and 90% points. Its count includes its share of the bonds, so a formally empty shell has one too.", "What a shell has below the lowest energy that is counted, as in the 2s bands of N, O and F, is left out, so its count can be short.", "Energies are from the valence-band top, and states are counted down to −12 eV. A shell may have gaps between its marks, so its centre is a mean and needn't be a level. Weight in a distant band can pull a mark far out, and the centre too.", "The U lowers the filled states of the shell that it acts on and raises the empty ones, so these figures depend on its size.", "The shares of the highest filled and the lowest empty state are means over any states that are degenerate with them. Those within 0.3 eV can differ, since a flatter band nearby can outweigh that state.", "The rest of the states lies in shells that aren't named, such as most elements' outer s, or in no orbital, as between the atoms. Most metals' empty p shells aren't projected on, so their neighbours' counts and shares take in part of that weight.", "The empty d shell of Sr is projected on for the shares, and not for the counts.", "The d shell of Sr is wide enough to take in part of the neighbours' states, so its weight in the filled states can be too high.", "The remaining notes are on the crystal's structure and ground state.", "In our tests on ten oxides and oxychlorides of divalent Cu, the gap in r²SCAN with a U missed measured ones by 0.4 eV on average, and was from 1.0 too narrow to 0.4 too wide.", "r²SCAN+U can choose the wrong magnetic order, or give one to a crystal that really has none.", "With a U, an order of the d orbitals can distort a crystal far more than it really does."], "caution": "The crystal's structure or ground state is in some doubt; see the notes after the results.", "values": {"filled_shells": {"Cu 3d": {"electrons_per_atom": 9.2, "centre_eV": -3.15, "lower_mark_eV": -5.4, "upper_mark_eV": -1.2}, "S 3p": {"electrons_per_atom": 1.2, "centre_eV": -6.28, "lower_mark_eV": -7.3, "upper_mark_eV": -3.6}, "O 2p": {"electrons_per_atom": 4.9, "centre_eV": -3.06, "lower_mark_eV": -7.1, "upper_mark_eV": -0.6}}, "shares_within_0.3_eV_of_the_valence_band_top_percent": {"O 2p": 79, "Cu 3d": 18, "the rest": 2}, "shares_within_0.3_eV_of_the_conduction_band_bottom_percent": {"Cu 3d": 74, "O 2p": 19, "S 3p": 1, "the rest": 5}, "shares_of_the_highest_filled_state_percent": {"O 2p": 76, "Cu 3d": 22, "Sr 4d": 1, "the rest": 2}, "shares_of_the_lowest_empty_state_percent": {"Cu 3d": 75, "O 2p": 18, "S 3p": 1, "the rest": 6}}, "structure": {"cell": {"a": 4.7, "b": 4.783, "c": 7.58, "alpha": 87.65, "beta": 72.12, "gamma": 61.44}, "sites": [["Sr", "1a", 0, 0, 0], ["Cu", "1g", 0, 0.5, 0.5], ["S", "2i", 0.4883, 0.2605, 0.7395], ["O", "2i", 0.1726, 0.7522, 0.3262], ["O", "2i", 0.2359, 0.5297, 0.6696], ["O", "2i", 0.3614, 0.328, 0.9467], ["O", "2i", 0.4811, 0.047, 0.3113]], "relaxed_in": "r²SCAN+U (U = 3 eV on Cu)", "starting_structure": "a calculated one from the Alexandria database"}, "ground_state": {"method": "r²SCAN+U", "program": "our DFT code", "energy_above_hull_meV_per_atom": 38, "magnetic_order": "antiferromagnetic"}, "notes_on_the_results": {"notes": ["The remaining notes are on the crystal's structure and ground state.", "The crystal's relaxation began in space group R-3 with 12 atoms in the primitive cell, and didn't keep that symmetry.", "The electrons with a U may settle in several states, and this is the lowest that a search found in this cell."]}, "run_times": {"this_property": ["Our DFT code, r²SCAN+U single point with density of states, 2 runs (24 atoms, 72 k-points, 672-point k-mesh for the density of states, spin-polarised): 84 to 90 s each on 16 vCPUs (AMD EPYC).", "Of these, the runs added for the analysis of the shells (methods run: r²SCAN+U) used 22 vCPU-minutes.", "Of these, the runs added for the analysis of the band edges (methods run: r²SCAN+U) used 24 vCPU-minutes.", "A calculation may also rest on runs that weren't added for it."]}}